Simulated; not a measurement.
{"formula": "ZrCuAs2", "space_group": "I4/mmm", "property": "plasma frequency and Fermi velocity", "method": {"name": "r²SCAN", "program": "The DFT code and BoltzTraP2 26.3.1", "known_error": "In our tests on 28 metals, its plasma frequencies missed the measured ones by 13% in the median and were mostly too high, most of all in the magnets Fe and FeSn, at 1.7 and 2.6 times the measured."}, "notes": ["BoltzTraP2 interpolated the bands from 975 irreducible k-points. The sums over the Fermi surface are at 300 K, without spin–orbit coupling. The plasma frequency is Drude's, unscreened. All electrons are taken to have one mean free path λ, which isn't calculated. Correlations that make electrons heavier are left out."], "structure": {"cell": {"a": 3.733, "c": 19.505}, "sites": [["Zr", "4e", 0, 0, 0.1154], ["Cu", "4d", 0, 0.5, 0.25], ["As", "4c", 0, 0.5, 0], ["As", "4e", 0, 0, 0.3365]], "relaxed_in": "r²SCAN", "starting_structure": "a calculated one from the Alexandria database"}, "values": {"plasma_frequency_eV": 4.72, "rms_fermi_velocity_1e5_m_per_s": 6.82, "resistivity_times_mean_free_path_1e-16_ohm_m2": 16.4, "lowest_plasma_frequency_eV": 2.82, "highest_plasma_frequency_eV": 5.43, "resistivity_times_mean_free_path_along_best_axis_1e-16_ohm_m2": 12.7, "resistivity_times_mean_free_path_along_worst_axis_1e-16_ohm_m2": 38.1}, "ground_state": {"method": "r²SCAN", "program": "dft", "energy_above_hull_meV_per_atom": 106, "magnetic_order": "none"}, "notes_on_the_results": {"notes": ["The plasma frequency is 5.43 eV in the ab plane and 2.82 along c, with a root mean square of 4.72. On their own k-mesh, these sums have 0.31 states per eV and atom at the Fermi level.", "The resistivity times λ is 12.7 × 10⁻¹⁶ Ω m² in the ab plane and 38.1 along c, with a harmonic mean of 16.4."]}, "run_times": {"this_property": ["r²SCAN single point with band energies, 2 runs (8 atoms, 324 k-points): 9 s (bands at 72 k-points) and 12 s (bands at 157 k-points) on 4 vCPUs (AMD EPYC).", "r²SCAN single point with band energies, 5 runs (8 atoms, 324 k-points): from 7 s (bands at 456 k-points) to 17 s (bands at 320 k-points) on 16 vCPUs, summing to 51 s.", "BoltzTraP2, band interpolation and Boltzmann transport, 4 runs (8 atoms, 4 bands): from 6 s (72 irreducible k-points) to 11 s (456 irreducible k-points) on 4 vCPUs (AMD EPYC), summing to 35 s.", "Together these used 17 vCPU-minutes."]}}